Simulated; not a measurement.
{"formula": "Rb3Ba2NpS6", "space_group": "C2/m", "property": "Mössbauer parameters", "of": {"nucleus": "237Np"}, "method": {"name": "r²SCAN+rVV10", "program": "dft", "known_error": "In our tests its isomer shifts missed 6 measured ones by 6 mm/s on average, of a range of 92."}, "notes": ["The parameters are for atoms at rest. They are calculated with harder PAW data than usual. Velocities are for the γ ray of 59.54 keV. The coupling is eQVzz, for the ground level's tabulated quadrupole moment Q of +3886 mb (Stone, IAEA, INDC(NDS)-0833, 2021).", "The isomer shift is against NpAl₂, from the density at the nucleus by a straight line that is fitted to the measured shifts of 6 sites. So few sites, of which only one is in a metal, make the known error itself unsure. The one of Np(VI) was missed by 16 mm/s when it was left out of the fit. We haven't compared this nucleus's calculated couplings with measured ones.", "Spin–orbit coupling is left out, which can move the gradients at and beside Np. In our tests it moved some heavy elements' by next to nothing, and Bi's in Bi₂Se₃ by over half.", "The gradients are those of the magnetic state, whose order, uneven filling of the orbitals or slight distortion can give a site a gradient or an asymmetry that the structure's symmetry forbids.", "The remaining notes are on the crystal's structure and ground state.", "A partly filled 5f shell has several states in r²SCAN, and a calculation can end in one that is up to 0.1 eV per atom above the lowest, with another gap and another ranking of the magnetic orders.", "The ground state's moments on neptunium are the spins alone, without the orbital moments that spin–orbit coupling brings. The real moments on neptunium, and their order, may be quite different, or they may vanish.", "r²SCAN puts the filled 5f levels of neptunium too high and the empty ones too low, so the real gap may be much wider than r²SCAN's.", "r²SCAN+rVV10 can choose the wrong magnetic order, or give one to a crystal that really has none."], "caution": "The crystal's structure or ground state is in some doubt; see the notes after the results.", "values": {"sites": {"Np": {"isomer_shift_mm_per_s": -19, "quadrupole_coupling_mm_per_s": null}}}, "structure": {"cell": {"a": 7.627, "b": 13.172, "c": 7.959, "beta": 108.77}, "sites": [["Rb", "2a", 0, 0, 0], ["Rb", "4g", 0, 0.3272, 0], ["Ba", "4h", 0, 0.1665, 0.5], ["Np", "2d", 0, 0.5, 0.5], ["S", "4i", 0.2851, 0, 0.7025], ["S", "8j", 0.2115, 0.3565, 0.7032]], "relaxed_in": "r²SCAN+rVV10", "starting_structure": "a calculated one from the Alexandria database"}, "ground_state": {"method": "r²SCAN+rVV10", "program": "dft", "energy_above_hull_meV_per_atom": 17, "magnetic_order": "antiferromagnetic", "kind_of_order_is_decided_in_this_method": false}, "notes_on_the_results": {"notes": ["At Np the calculation gives a quadrupole coupling eQVzz of +15.00 mm/s, from Vzz = +7.66 at 52° to its shortest bond (to S) and η = 0.01, with Vzz in 10²¹ V/m².", "No quadrupole coupling is given as a value, since the f shell may be partly filled, and this calculation can't be relied on for which of its orbitals are filled.", "No hyperfine field is given, since at Np it usually comes mostly from the 5f electrons' orbital moment, which needs spin–orbit coupling.", "The remaining notes are on the crystal's structure and ground state.", "The magnetic order is undecided, since the lowest states are too close to rank with confidence. The spins lie 7.6 Å or more apart and hardly couple, so they would be paramagnetic at all but the lowest temperatures.", "The gap depends on the order: in r²SCAN+rVV10 and on the same k-points, another state, with a net moment of 2.0 μB per formula unit, has a gap that is 0.07 eV narrower."]}, "run_times": {"this_property": ["r²SCAN+rVV10 single point with electric field gradients (24 atoms, 48 k-points, spin-polarised, 800 eV cutoff): 4.5 min on 16 vCPUs (AMD EPYC)."]}}